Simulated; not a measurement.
{"formula": "Ca5PdZn4", "space_group": "P4/mmm", "property": "plasma frequency and Fermi velocity", "method": {"name": "r²SCAN", "program": "The DFT code and BoltzTraP2 26.3.1", "known_error": "In our tests on 28 metals, its plasma frequencies missed the measured ones by 13% in the median and were mostly too high, most of all in the magnets Fe and FeSn, at 1.7 and 2.6 times the measured."}, "notes": ["BoltzTraP2 interpolated the bands from 1444 irreducible k-points. The sums over the Fermi surface are at 300 K, without spin–orbit coupling. The plasma frequency is Drude's, unscreened. All electrons are taken to have one mean free path λ, which isn't calculated. Correlations that make electrons heavier are left out."], "structure": {"cell": {"a": 3.632, "c": 17.954}, "sites": [["Ca", "1a", 0, 0, 0], ["Ca", "2g", 0, 0, 0.2036], ["Ca", "2g", 0, 0, 0.4064], ["Pd", "1d", 0.5, 0.5, 0.5], ["Zn", "2h", 0.5, 0.5, 0.1004], ["Zn", "2h", 0.5, 0.5, 0.3074]], "relaxed_in": "r²SCAN", "starting_structure": "a calculated one from the Alexandria database"}, "values": {"plasma_frequency_eV": 5.17, "rms_fermi_velocity_1e5_m_per_s": 6.82, "resistivity_times_mean_free_path_1e-16_ohm_m2": 13.6, "lowest_plasma_frequency_eV": 4.61, "highest_plasma_frequency_eV": 5.43, "resistivity_times_mean_free_path_along_best_axis_1e-16_ohm_m2": 12.7, "resistivity_times_mean_free_path_along_worst_axis_1e-16_ohm_m2": 16.0}, "ground_state": {"method": "r²SCAN", "program": "dft", "energy_above_hull_meV_per_atom": 50, "magnetic_order": "none"}, "notes_on_the_results": {"notes": ["The plasma frequency is 5.43 eV in the ab plane and 4.61 along c, with a root mean square of 5.17. On their own k-mesh, these sums have 0.52 states per eV and atom at the Fermi level.", "The resistivity times λ is 12.7 × 10⁻¹⁶ Ω m² in the ab plane and 16.0 along c, with a harmonic mean of 13.6."]}, "run_times": {"this_property": ["r²SCAN single point with band energies (10 atoms, 256 k-points, bands at 45 k-points): 23 s on 4 vCPUs (AMD EPYC).", "r²SCAN single point with band energies, 8 runs (10 atoms, 256 k-points): from 14 s (bands at 108 k-points) to 33 s (bands at 1,444 k-points) on 16 vCPUs (AMD EPYC), summing to 2.6 min.", "BoltzTraP2, band interpolation and Boltzmann transport, 5 runs (10 atoms, 9 bands): from 13 s (45 irreducible k-points) to 37 s (1,444 irreducible k-points) on 4 vCPUs (AMD EPYC), summing to 1.7 min.", "Together these used 50 vCPU-minutes."]}}